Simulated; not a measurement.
{"formula": "ZrPt7Ge2", "space_group": "I4/mmm", "property": "electric field gradients and quadrupole couplings", "method": {"name": "r²SCAN", "program": "dft", "known_error": "These runs use's own PAW data, which differ from the ground state's."}, "notes": ["The gradients are for atoms at rest. Vzz is the tensor's principal value of largest size. A coupling is the size of eQVzz/h, for the isotope's tabulated quadrupole moment Q (Stone, IAEA, INDC(NDS)-0833, 2021). A site's number counts its element's sites in the structure's order.", "Spin–orbit coupling is left out, which can move the gradients at and beside Pt. In our tests it moved some heavy elements' by next to nothing, and Bi's in Bi₂Se₃ by over half."], "caution": "Some of these results are doubtful; see the notes after them.", "structure": {"cell": {"a": 4.029, "c": 20.274}, "sites": [["Zr", "2a", 0, 0, 0], ["Pt", "2b", 0, 0, 0.5], ["Pt", "4d", 0, 0.5, 0.25], ["Pt", "8g", 0, 0.5, 0.0991], ["Ge", "4e", 0, 0, 0.3254]], "relaxed_in": "r²SCAN", "starting_structure": "a guess, made by putting other elements into another crystal's structure, and relaxing or resizing it with learned potentials"}, "values": {"sites": {"Zr": {"Vzz_1e21_V_per_m2": -1.36, "asymmetry": 0.0, "isotope": "91Zr", "quadrupole_coupling_size_MHz": 5.81, "highest_NQR_line_MHz": 1.74}, "Pt1": {"Vzz_1e21_V_per_m2": -11.4, "asymmetry": 0.0, "Vzz_axis": "along c"}, "Pt2": {"Vzz_1e21_V_per_m2": 8.97, "asymmetry": 0.0, "Vzz_axis": "along c"}, "Pt3": {"Vzz_1e21_V_per_m2": -7.16, "asymmetry": 0.61, "Vzz_axis": "at right angles to c"}, "Ge": {"Vzz_1e21_V_per_m2": 0.48, "asymmetry": 0.0, "isotope": "73Ge", "quadrupole_coupling_size_MHz": 2.27, "highest_NQR_line_MHz": 0.379}}}, "ground_state": {"method": "r²SCAN", "program": "dft", "energy_above_hull_meV_per_atom": 0, "magnetic_order": "none"}, "notes_on_the_results": {"notes": ["By Löwdin's projections in the DFT code, Pt1's d orbitals hold 9.01 electrons, and dxy + dx²−y² − (dxz + dyz)/2 − dz² is −0.02, with z along the axis of Vzz; Pt2's d orbitals hold 9.03 electrons, and dxy + dx²−y² − (dxz + dyz)/2 − dz² is −0.02, with z along the axis of Vzz; Pt3's d orbitals hold 9.00 electrons, and dxy + dx²−y² − (dxz + dyz)/2 − dz² is +0.08, with z along the axis of Vzz. These counts move charge from anions to cations, so they compare only between sites with like neighbours, and to about 0.03 electron. A positive imbalance makes Vzz more positive, but uneven p orbitals, which aren't counted, often outweigh it.", "The gradient at Pt1, Pt2 and Pt3 is what is left of large parts that cancel.", "At Zr and Ge, a coarser mesh of k-points may change the gradient by up to a quarter, or by 0.04 × 10²¹ V/m² where it is small.", "We haven't compared a gradient at Pt1, Pt2 and Pt3 with measurement, so the known error doesn't cover it."]}, "run_times": {"this_property": ["r²SCAN single point with electric field gradients (10 atoms, 2,700 k-points): 54 s on 4 vCPUs (Intel Xeon).", "r²SCAN single point with electric field gradients on a coarser k-mesh as a check (10 atoms, 1,152 k-points): 98 s on 4 vCPUs (Intel Xeon).", "r²SCAN single point (10 atoms, 576 k-points): 25 s on 4 vCPUs (AMD EPYC).", "Together these used 12 vCPU-minutes."]}}